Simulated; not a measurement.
{"formula": "NiMnO2(OH)", "space_group": "Cmc2_1", "property": "electronic permittivity and Born charges", "method": {"name": "HSE06 perturbation theory, with the ions held, on the structure from r²SCAN+U (U = 2.4 eV on Ni and 1.7 eV on Mn), in its magnetic order and averaged over that order's domains", "program": "dft", "known_error": "In our tests of HSE06 on 15 magnetic insulators, beside four in which it gave no value or didn't finish, the electronic permittivity was typically 6% from the measured one, and no crystal's mean error was much over 10%, except in two compounds of Eu, whose values were 20 and 51% too high, but no tested crystal was molecular or hydrogen-bonded."}, "notes": ["The indices and the reflectance, at normal incidence, hold well below the gap and above the vibrations, and the polarisability is by Clausius and Mossotti's relation. A single permittivity is a mean over directions, and the single index and the reflectance follow from the mean electronic permittivity. The principal indices are listed lowest first, and the birefringence is their spread.", "Tensors have x along a and y in the plane of a and b, and a Born tensor is that of the atom at its site's listed position, with a row for each direction of the field. An element's sites are numbered in the structure's order.", "The structure's stability wasn't tested in HSE06.", "The remaining notes are on the crystal's structure and ground state.", "In our tests on oxides, the gap in r²SCAN with a U missed measured ones by 0.5 eV on average, and was about as often too wide as too narrow.", "r²SCAN+U can choose the wrong magnetic order, or give one to a crystal that really has none."], "caution": "The crystal's structure or ground state is in some doubt; see the notes after the results.", "values": {"electronic_permittivity": 4.39, "refractive_index": 2.09, "principal_refractive_indices": [1.962, 2.081, 2.233], "birefringence": 0.271, "reflectance_below_the_gap": 0.125, "electronic_polarisability_Å3_per_formula_unit": 7.01, "electronic_permittivity_tensor": [[4.99, 0, 0], [0, 4.33, 0], [0, 0, 3.85]], "born_charges_e": [{"site": "Ni", "mean": 2.09, "tensor": [[1.93, 0, 0], [0, 2.07, -0.31], [0, 0.02, 2.28]]}, {"site": "Mn", "mean": 3.05, "tensor": [[4.5, 0, 0], [0, 2.48, 0.05], [0, -0.12, 2.18]]}, {"site": "O1", "mean": -1.99, "tensor": [[-2.31, 0, 0], [0, -2.36, 0.01], [0, -0.06, -1.31]]}, {"site": "O2", "mean": -2.16, "tensor": [[-2.57, 0, 0], [0, -2.05, -0.32], [0, -0.31, -1.85]]}, {"site": "O3", "mean": -1.75, "tensor": [[-1.74, 0, 0], [0, -1.87, 0.12], [0, 0.06, -1.64]]}, {"site": "H", "mean": 0.75, "tensor": [[0.19, 0, 0], [0, 1.73, -0.31], [0, -0.19, 0.34]]}]}, "structure": {"cell": {"a": 2.866, "b": 14.623, "c": 5.281}, "sites": [["Ni", "4a", 0, 0.0015, 0], ["Mn", "4a", 0, 0.3058, 0.2631], ["O", "4a", 0, 0.1059, 0.7443], ["O", "4a", 0, 0.2735, 0.8611], ["O", "4a", 0, 0.4481, 0.7519], ["H", "4a", 0, 0.38, 0.7771]], "relaxed_in": "r²SCAN+U (U = 2.4 eV on Ni and 1.7 eV on Mn)", "starting_structure": "a calculated one from the Materials Cloud three-dimensional crystals database, as copied in the data set Massive Atomic Diversity"}, "ground_state": {"method": "r²SCAN+U", "program": "dft", "energy_above_hull_meV_per_atom": 0, "magnetic_order": "antiferromagnetic"}, "notes_on_the_results": {"notes": ["The remaining notes are on the crystal's structure and ground state.", "In its magnetic order, a distortion shifts atoms by up to 0.01 Å, which is averaged out in the structure that is given."]}, "run_times": {"this_property": ["HSE06 single point (24 atoms, 24 k-points, spin-polarised): 4.7 min on 16 vCPUs (Intel Xeon).", "HSE06 DFPT permittivity and Born charges with their ground state (24 atoms, 24 k-points, further k-points of its own for the field's response, spin-polarised): 5.1 min on 32 vCPUs (Intel Xeon).", "Together these used 4.0 vCPU-hours."]}}